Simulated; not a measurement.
{"material": "ZrPd₃ on Ge(001)", "family": "metallic compounds on silicon and germanium", "design": {"semiconductor": "Ge", "face": "(001)", "contact": "ZrPd3"}, "name": "ZrPd₃ on Ge(001)", "semiconductor": "Ge", "semiconductor_face": "(001)", "contact": "ZrPd3", "contact_structure": "relaxed from COD 1523504", "contact_space_group": "P6_3/mmc", "spin": "none, so any magnetic order is left out", "terminating_element": null, "segregated_element": null, "method": "Periodic cells of alternating semiconductor and contact, each with two interfaces and its own orientation of the contact, which takes the strain. The learned potential PET-MAD chose each cell's endings and arrangement. Our DFT code then relaxed all but the semiconductor's middle in r²SCAN (PAW, 480 eV). A barrier joins r²SCAN's Fermi level to the bulk's HSE06 band edges through the electrostatic potential in that middle, with spin–orbit coupling in the valence edge. It and the interface energy are means of the cell's two interfaces. The interface energy is against the bulk semiconductor and the strained contact, whose strain energy is the learned potential's, at the chemical potentials given, and against the pure element for any added atoms. A relaxation has settled once its forces are under 0.12 eV/Å and the next step promises under 0.03 eV, or once they are under 0.35 eV/Å and two steps have gained under 0.03 eV.", "check_against_measurements": {"summary": "This method failed its comparison with measurements on such contacts. Against published barriers of 12 compound contacts on Si and Ge, half of them sputtered nitrides and most with one reading, it was 0.30 eV off (root mean square). The difference between two contacts was 0.36 eV off, which is worse than the 0.26 eV of predicting none, and had the right sign in only 7 of 18 pairs that differ by 0.2 eV or more. Three of the nitrides, including the worst miss, had an amorphous layer at the interface, which the calculation lacks, but it fails without them too. SiGe and interface energies are unchecked. So these values are this method's, and aren't known to be a real contact's.", "properties": {}}, "known_limit": "In the comparison with measurements, six of the seven contacts on Ge whose electron barriers were calculated under 0.35 eV measure 0.49 to 0.60 eV. So a low calculated electron barrier on Ge, or a high one for holes, is probably not a real contact's.", "notes": ["with one cell, the barrier is that of the arrangement found, and another search could give a different one", "every interface is clean and at 0 K; the search lets the outer 3 to 4 Å of each crystal mix, which for a reactive metal can take up most or all of the contact, as that may be only 11 Å thick", "the search is short and can miss the lowest arrangement, and the barriers have no image lowering or band bending", "the k-mesh is shifted to leave out the zone's centre, so states at a band's very edge aren't sampled; a negative barrier means that the Fermi level lies in the band, and its size is rough", "VASP supplied the band edges' small steps from the k-mesh to the true extrema, and the spin–orbit shift"], "electron_barrier_eV": 0.58, "hole_barrier_eV": 0.07, "hse06_band_gap_eV": 0.65, "interface_energy_J_per_m2": 0.94, "values_are": "means over the cells", "cells_without_a_result": 0, "barrier_standard_error_eV": 0.14, "barrier_standard_error_is": "from the 0.14 eV by which such a contact's cells usually scatter", "chemical_potentials_against_the_elements_eV": {"Ge": 0.0, "Zr": -1.72, "Pd": -0.57}, "cells": [{"contact_face": "(0001)", "contact_strains_percent": [0.6, -3.2], "area_angstrom2": 80.5, "formula": "Ge85Pd85Zr27", "electron_barrier_eV": 0.58, "hole_barrier_eV": 0.07, "interface_energy_J_per_m2": 0.94, "k_mesh": [6, 2, 1], "largest_force_eV_per_angstrom": 0.075, "relaxation_settled": true, "thickest_mixed_layer_angstrom": 0.4, "contact_atoms": 112, "contact_atoms_over_3.6_angstrom_from_the_semiconductors": 84, "structure_from_the_learned_potential": {"lattice_angstrom": [[4.013, 4.013, 0.0], [-12.04, 8.027, 0.0], [-2.2, -1.866, 45.998]], "species": ["Pd", "Pd", "Pd", "Pd", "Pd", "Pd", "Pd", "Pd", "Pd", "Zr", "Zr", "Zr", "Zr", "Zr", "Zr", "Pd", "Pd", "Pd", "Pd", "Pd", "Pd", "Pd", "Pd", "Pd", "Ge", "Ge", "Ge", "Ge", "Ge", "Pd", "Pd", "Ge", "Ge", "Ge", "Ge", "Ge", "Ge", "Ge", "Ge", "Ge", "Ge", "Ge", "Ge", "Ge", "Ge", "Ge", "Ge", "Ge", "Ge", "Ge", "Ge", "Ge", "Ge", "Ge", "Ge", "Ge", "Ge", "Ge", "Ge", "Ge", "Ge", "Ge", "Ge", "Ge", "Ge", "Ge", "Ge", "Ge", "Ge", "Ge", "Ge", "Ge", "Ge", "Ge", "Ge", "Ge", "Ge", "Ge", "Ge", "Ge", "Ge", "Ge", "Ge", "Ge", "Ge", "Ge", "Ge", "Ge", "Ge", "Ge", "Ge", "Ge", "Ge", "Ge", "Ge", "Ge", "Ge", "Ge", "Ge", "Ge", "Ge", "Ge", "Ge", "Ge", "Ge", "Ge", "Pd", "Pd", "Ge", "Ge", "Ge", "Ge", "Ge", "Pd", "Pd", "Pd", "Pd", "Pd", "Pd", "Pd", "Pd", "Pd", "Zr", "Zr", "Zr", "Zr", "Zr", "Zr", "Pd", "Pd", "Pd", "Pd", "Pd", "Pd", "Pd", "Pd", "Pd", "Pd", "Pd", "Pd", "Pd", "Pd", "Pd", "Zr", "Zr", "Zr", "Pd", "Pd", "Pd", "Zr", "Zr", "Zr", "Pd", "Pd", "Pd", "Pd", "Pd", "Pd", "Pd", "Pd", "Pd", "Pd", "Pd", "Pd", "Pd", "Pd", "Pd", "Pd", "Pd", "Pd", "Zr", "Zr", "Zr", "Zr", "Zr", "Zr", "Pd", "Pd", "Pd", "Pd", "Pd", "Pd", "Pd", "Pd", "Pd", "Pd", "Pd", "Pd", "Pd", "Pd", "Pd", "Zr", "Zr", "Zr", "Pd", "Pd", "Pd"], "cartesian_positions_angstrom": [[-6.876, 8.788, -16.015], [-8.824, 6.84, -16.019], [-9.516, 9.46, -15.992], [-3.468, 5.509, -15.963], [-4.14, 8.117, -15.967], [-2.786, 2.775, -15.927], [-1.51, 7.458, -15.935], [-0.171, 2.115, -15.926], [1.862, 4.16, -15.916], [-7.496, 11.476, -15.897], [-6.158, 6.121, -15.827], [-0.812, 4.796, -15.754], [-5.297, 9.296, -13.817], [-3.918, 3.957, -13.753], [1.409, 2.564, -13.71], [-7.978, 9.887, -13.652], [-9.966, 7.908, -13.61], [-7.269, 7.289, -13.582], [-0.62, 0.528, -13.559], [-4.558, 6.646, -13.536], [-6.618, 4.598, -13.533], [0.744, 5.229, -13.491], [-1.258, 3.205, -13.463], [-1.911, 5.927, -13.468], [-8.204, 11.09, -11.505], [-7.64, 5.921, -11.503], [-0.099, 6.46, -11.387], [-0.26, 1.833, -11.387], [-3.993, 5.509, -11.338], [-5.499, 8.176, -11.309], [-8.524, 8.301, -11.115], [-6.103, 10.372, -10.352], [1.892, 2.089, -10.125], [-2.02, 5.993, -9.934], [-2.16, 2.044, -9.894], [-5.902, 5.906, -9.808], [-5.969, 8.126, -8.66], [-9.951, 8.114, -8.623], [1.933, 4.006, -8.55], [-1.969, 4.024, -8.474], [-2.032, 7.93, -8.421], [4.025, 4.01, -7.196], [-7.97, 8.055, -7.174], [-4.06, 8.054, -7.086], [-3.996, 4.005, -7.072], [0.01, 3.988, -7.044], [-0.002, 1.96, -5.682], [-8.02, 6.058, -5.693], [-8.018, 10.046, -5.717], [0.008, 6.014, -5.658], [-4.027, 6.032, -5.675], [-6.02, 10.033, -4.257], [-2.007, 6.02, -4.257], [-6.02, 6.02, -4.257], [2.007, 2.007, -4.257], [-2.007, 2.007, -4.257], [-10.033, 8.027, -2.838], [-2.007, 8.027, -2.838], [-6.02, 8.027, -2.838], [2.007, 4.013, -2.838], [-2.007, 4.013, -2.838], [-4.013, 8.027, -1.419], [0.0, 4.013, -1.419], [-4.013, 4.013, -1.419], [-8.027, 8.027, -1.419], [4.013, 4.013, -1.419], [-8.027, 6.02, 0.0], [0.0, 6.02, 0.0], [-4.013, 6.02, 0.0], [-8.027, 10.033, 0.0], [0.0, 2.007, 0.0], [-2.007, 6.02, 1.419], [2.007, 2.007, 1.419], [-2.007, 2.007, 1.419], [-6.02, 6.02, 1.419], [-6.02, 10.033, 1.419], [-2.007, 8.027, 2.838], [2.007, 4.013, 2.838], [-2.007, 4.013, 2.838], [-6.02, 8.027, 2.838], [-10.033, 8.027, 2.838], [0.0, 4.013, 4.257], [-8.027, 8.027, 4.257], [4.013, 4.013, 4.257], [-4.013, 4.013, 4.257], [-4.013, 8.027, 4.257], [0.003, 6.004, 5.675], [-8.019, 10.04, 5.719], [0.03, 2.011, 5.692], [-4.026, 6.026, 5.658], [-8.08, 6.017, 5.683], [-6.053, 6.019, 7.044], [-2.025, 6.025, 7.073], [-1.989, 1.945, 7.084], [2.026, 2.048, 7.171], [-6.03, 10.035, 7.2], [-2.118, 3.971, 8.419], [-6.021, 4.039, 8.475], [-6.038, 7.938, 8.551], [-9.956, 8.098, 8.629], [2.089, 4.045, 8.657], [-0.131, 4.105, 9.806], [-3.989, 7.853, 9.894], [-4.054, 3.975, 9.935], [-7.952, 7.889, 10.128], [-11.741, 7.916, 10.331], [-9.789, 9.505, 11.098], [2.13, 4.516, 11.322], [-0.538, 6.011, 11.332], [-3.589, 5.9, 11.384], [-8.221, 5.739, 11.388], [-0.122, 2.367, 11.5], [-6.993, 9.841, 11.498], [-4.133, 4.085, 13.464], [-6.851, 4.738, 13.455], [-4.822, 6.741, 13.492], [-1.447, 3.389, 13.529], [0.599, 5.452, 13.534], [-5.516, 9.389, 13.55], [1.245, 2.739, 13.576], [-10.174, 8.072, 13.608], [-8.196, 10.059, 13.646], [-7.49, 7.404, 13.709], [-2.082, 6.09, 13.756], [-0.758, 0.697, 13.822], [-5.262, 5.184, 15.754], [0.076, 3.85, 15.823], [-6.608, 10.538, 15.893], [-5.896, 7.86, 15.913], [-7.944, 5.826, 15.922], [-2.6, 4.486, 15.934], [-3.269, 7.225, 15.928], [-1.941, 1.857, 15.967], [-0.534, 6.543, 15.962], [-8.624, 8.521, 15.989], [2.742, 3.134, 16.013], [0.796, 1.187, 16.02], [-4.805, 6.723, 18.259], [0.543, 5.39, 18.302], [-10.158, 8.06, 18.326], [-8.146, 10.075, 18.321], [-6.8, 4.731, 18.269], [-1.455, 3.394, 18.29], [-7.475, 7.393, 18.327], [-2.13, 6.068, 18.326], [-0.796, 0.717, 18.364], [-5.474, 9.4, 18.284], [-4.136, 4.066, 18.281], [1.209, 2.726, 18.334], [-4.341, 8.273, 20.604], [-3.011, 2.932, 20.621], [-9.7, 9.618, 20.641], [-7.679, 11.608, 20.669], [-6.336, 6.256, 20.638], [-0.992, 4.923, 20.656], [-7.014, 8.974, 20.651], [-1.665, 7.642, 20.642], [-0.334, 2.294, 20.669], [-9.056, 6.93, 20.651], [-3.708, 5.601, 20.641], [1.638, 4.266, 20.672], [-5.473, 9.403, 22.984], [-4.137, 4.056, 22.997], [1.211, 2.72, 23.008], [-8.151, 10.076, 22.997], [-6.81, 4.722, 22.986], [-1.463, 3.39, 23.008], [-4.803, 6.729, 22.988], [0.542, 5.396, 23.01], [-10.157, 8.068, 22.999], [-7.478, 7.396, 22.989], [-2.13, 6.062, 23.002], [-0.797, 0.715, 23.014], [-6.604, 10.53, 25.352], [-5.263, 5.179, 25.373], [0.079, 3.85, 25.391], [-7.944, 5.819, 25.325], [-2.596, 4.486, 25.355], [2.747, 3.151, 25.345], [-5.903, 7.859, 25.328], [-0.556, 6.529, 25.355], [0.777, 1.18, 25.345], [-3.274, 7.201, 25.341], [-1.94, 1.858, 25.359], [-8.628, 8.541, 25.328], [-4.801, 6.735, 27.705], [0.548, 5.404, 27.726], [-10.161, 8.071, 27.673], [-8.162, 10.072, 27.668], [-6.818, 4.72, 27.693], [-1.472, 3.386, 27.737], [-7.477, 7.393, 27.637], [-2.126, 6.059, 27.674], [-0.801, 0.714, 27.673], [-5.468, 9.398, 27.667], [-4.128, 4.053, 27.72], [1.207, 2.715, 27.714]]}, "structure_relaxed_in_r2scan": {"lattice_angstrom": [[4.013, 4.013, 0.0], [-12.04, 8.027, 0.0], [-2.191, -1.848, 45.912]], "species": ["Pd", "Pd", "Pd", "Pd", "Pd", "Pd", "Pd", "Pd", "Pd", "Zr", "Zr", "Zr", "Zr", "Zr", "Zr", "Pd", "Pd", "Pd", "Pd", "Pd", "Pd", "Pd", "Pd", "Pd", "Ge", "Ge", "Ge", "Ge", "Ge", "Pd", "Pd", "Ge", "Ge", "Ge", "Ge", "Ge", "Ge", "Ge", "Ge", "Ge", "Ge", "Ge", "Ge", "Ge", "Ge", "Ge", "Ge", "Ge", "Ge", "Ge", "Ge", "Ge", "Ge", "Ge", "Ge", "Ge", "Ge", "Ge", "Ge", "Ge", "Ge", "Ge", "Ge", "Ge", "Ge", "Ge", "Ge", "Ge", "Ge", "Ge", "Ge", "Ge", "Ge", "Ge", "Ge", "Ge", "Ge", "Ge", "Ge", "Ge", "Ge", "Ge", "Ge", "Ge", "Ge", "Ge", "Ge", "Ge", "Ge", "Ge", "Ge", "Ge", "Ge", "Ge", "Ge", "Ge", "Ge", "Ge", "Ge", "Ge", "Ge", "Ge", "Ge", "Ge", "Ge", "Ge", "Pd", "Pd", "Ge", "Ge", "Ge", "Ge", "Ge", "Pd", "Pd", "Pd", "Pd", "Pd", "Pd", "Pd", "Pd", "Pd", "Zr", "Zr", "Zr", "Zr", "Zr", "Zr", "Pd", "Pd", "Pd", "Pd", "Pd", "Pd", "Pd", "Pd", "Pd", "Pd", "Pd", "Pd", "Pd", "Pd", "Pd", "Zr", "Zr", "Zr", "Pd", "Pd", "Pd", "Zr", "Zr", "Zr", "Pd", "Pd", "Pd", "Pd", "Pd", "Pd", "Pd", "Pd", "Pd", "Pd", "Pd", "Pd", "Pd", "Pd", "Pd", "Pd", "Pd", "Pd", "Zr", "Zr", "Zr", "Zr", "Zr", "Zr", "Pd", "Pd", "Pd", "Pd", "Pd", "Pd", "Pd", "Pd", "Pd", "Pd", "Pd", "Pd", "Pd", "Pd", "Pd", "Zr", "Zr", "Zr", "Pd", "Pd", "Pd"], "cartesian_positions_angstrom": [[-6.888, 8.762, -15.991], [-8.828, 6.825, -16.0], [-9.513, 9.444, -15.97], [-3.47, 5.502, -15.93], [-4.152, 8.104, -15.955], [-2.79, 2.763, -15.917], [-1.527, 7.442, -15.914], [-0.17, 2.096, -15.919], [1.865, 4.161, -15.886], [-7.509, 11.453, -15.867], [-6.154, 6.105, -15.792], [-0.814, 4.794, -15.718], [-5.323, 9.292, -13.812], [-3.927, 3.928, -13.754], [1.414, 2.57, -13.707], [-7.987, 9.867, -13.616], [-9.978, 7.905, -13.593], [-7.295, 7.264, -13.566], [-0.625, 0.526, -13.524], [-4.559, 6.649, -13.479], [-6.631, 4.58, -13.548], [0.74, 5.223, -13.468], [-1.262, 3.185, -13.483], [-1.916, 5.915, -13.409], [-8.149, 11.112, -11.486], [-7.629, 5.844, -11.518], [-0.112, 6.467, -11.369], [-0.24, 1.842, -11.375], [-3.968, 5.402, -11.33], [-5.579, 8.195, -11.272], [-8.537, 8.268, -11.156], [-6.068, 10.4, -10.323], [1.917, 2.076, -10.128], [-2.036, 5.997, -9.923], [-2.159, 2.05, -9.901], [-5.875, 5.888, -9.833], [-5.97, 8.105, -8.645], [-9.944, 8.11, -8.568], [1.938, 4.013, -8.555], [-1.968, 4.021, -8.467], [-2.026, 7.933, -8.404], [4.01, 4.027, -7.183], [-7.956, 8.058, -7.149], [-4.055, 8.06, -7.08], [-3.99, 4.008, -7.067], [0.012, 3.992, -7.042], [-0.0, 1.974, -5.678], [-8.021, 6.056, -5.686], [-8.013, 10.053, -5.712], [0.009, 6.017, -5.658], [-4.028, 6.029, -5.674], [-6.02, 10.033, -4.257], [-2.007, 6.02, -4.257], [-6.02, 6.02, -4.257], [2.007, 2.007, -4.257], [-2.007, 2.007, -4.257], [-10.033, 8.027, -2.838], [-2.007, 8.027, -2.838], [-6.02, 8.027, -2.838], [2.007, 4.013, -2.838], [-2.007, 4.013, -2.838], [-4.013, 8.027, -1.419], [0.0, 4.013, -1.419], [-4.013, 4.013, -1.419], [-8.027, 8.027, -1.419], [4.013, 4.013, -1.419], [-8.027, 6.02, 0.0], [0.0, 6.02, 0.0], [-4.013, 6.02, 0.0], [-8.027, 10.033, 0.0], [0.0, 2.007, 0.0], [-2.007, 6.02, 1.419], [2.007, 2.007, 1.419], [-2.007, 2.007, 1.419], [-6.02, 6.02, 1.419], [-6.02, 10.033, 1.419], [-2.007, 8.027, 2.838], [2.007, 4.013, 2.838], [-2.007, 4.013, 2.838], [-6.02, 8.027, 2.838], [-10.033, 8.027, 2.838], [0.0, 4.013, 4.257], [-8.027, 8.027, 4.257], [4.013, 4.013, 4.257], [-4.013, 4.013, 4.257], [-4.013, 8.027, 4.257], [0.006, 6.005, 5.677], [-8.009, 10.046, 5.715], [0.032, 2.011, 5.689], [-4.019, 6.027, 5.66], [-8.062, 6.018, 5.68], [-6.045, 6.024, 7.047], [-2.017, 6.034, 7.075], [-1.978, 1.957, 7.09], [2.033, 2.068, 7.156], [-6.009, 10.022, 7.191], [-2.104, 3.987, 8.416], [-6.021, 4.045, 8.474], [-6.023, 7.947, 8.564], [-9.954, 8.106, 8.576], [2.079, 4.052, 8.658], [-0.139, 4.142, 9.855], [-3.976, 7.861, 9.918], [-4.046, 3.971, 9.934], [-7.962, 7.923, 10.138], [-11.689, 7.96, 10.324], [-9.809, 9.501, 11.173], [2.168, 4.43, 11.303], [-0.629, 6.055, 11.351], [-3.574, 5.892, 11.387], [-8.208, 5.768, 11.394], [-0.19, 2.382, 11.539], [-6.96, 9.897, 11.502], [-4.129, 4.08, 13.436], [-6.859, 4.736, 13.513], [-4.82, 6.737, 13.494], [-1.453, 3.378, 13.576], [0.613, 5.45, 13.503], [-5.507, 9.386, 13.548], [1.229, 2.714, 13.59], [-10.169, 8.059, 13.614], [-8.207, 10.049, 13.634], [-7.475, 7.41, 13.737], [-2.106, 6.082, 13.781], [-0.755, 0.675, 13.841], [-5.251, 5.183, 15.747], [0.072, 3.855, 15.821], [-6.62, 10.528, 15.894], [-5.883, 7.864, 15.916], [-7.949, 5.829, 15.952], [-2.602, 4.47, 15.946], [-3.268, 7.22, 15.948], [-1.942, 1.844, 15.989], [-0.53, 6.539, 15.962], [-8.628, 8.526, 15.998], [2.73, 3.123, 16.02], [0.793, 1.182, 16.031], [-4.807, 6.722, 18.259], [0.536, 5.388, 18.302], [-10.164, 8.053, 18.326], [-8.159, 10.069, 18.317], [-6.801, 4.732, 18.274], [-1.458, 3.387, 18.293], [-7.479, 7.39, 18.312], [-2.129, 6.068, 18.31], [-0.807, 0.707, 18.351], [-5.482, 9.396, 18.277], [-4.139, 4.065, 18.272], [1.2, 2.722, 18.322], [-4.337, 8.265, 20.601], [-3.011, 2.928, 20.618], [-9.702, 9.61, 20.634], [-7.679, 11.599, 20.657], [-6.333, 6.25, 20.626], [-0.99, 4.916, 20.646], [-7.01, 8.974, 20.638], [-1.658, 7.64, 20.629], [-0.331, 2.288, 20.659], [-9.062, 6.92, 20.639], [-3.711, 5.589, 20.63], [1.629, 4.252, 20.657], [-5.475, 9.403, 22.966], [-4.139, 4.054, 22.978], [1.209, 2.719, 22.989], [-8.152, 10.072, 22.977], [-6.814, 4.723, 22.967], [-1.465, 3.386, 22.99], [-4.808, 6.728, 22.965], [0.543, 5.393, 22.988], [-10.161, 8.067, 22.979], [-7.481, 7.396, 22.964], [-2.133, 6.06, 22.98], [-0.798, 0.712, 22.99], [-6.608, 10.532, 25.321], [-5.264, 5.182, 25.337], [0.074, 3.857, 25.354], [-7.953, 5.81, 25.296], [-2.602, 4.483, 25.326], [2.742, 3.147, 25.315], [-5.903, 7.863, 25.294], [-0.551, 6.536, 25.326], [0.784, 1.185, 25.316], [-3.276, 7.204, 25.31], [-1.942, 1.862, 25.328], [-8.632, 8.542, 25.295], [-4.804, 6.737, 27.658], [0.555, 5.408, 27.677], [-10.161, 8.063, 27.631], [-8.164, 10.069, 27.622], [-6.815, 4.718, 27.648], [-1.469, 3.388, 27.69], [-7.484, 7.388, 27.6], [-2.123, 6.066, 27.644], [-0.801, 0.716, 27.638], [-5.468, 9.395, 27.627], [-4.126, 4.056, 27.679], [1.205, 2.714, 27.673]]}}], "notes_on_the_results": {"notes": ["the chemical potentials given are in the middle of the range that the two crystals allow; the search could add or remove atoms at those, as if from a reservoir, and the interface energy includes what that gained; had the two crystals been their only source, with pure elements left over, the same cells would give about 1.2 J/m², or less if those elements reacted in turn"]}, "run_times": ["structure search with the learned potential PET-MAD (197 atoms): 1,053 s on 16 vCPUs (AMD EPYC).", "r²SCAN relaxation in our DFT code (197 atoms): 381 s on 60 vCPUs (AMD EPYC).", "r²SCAN single point in our DFT code (197 atoms): 769 s on 60 vCPUs (AMD EPYC)."]}